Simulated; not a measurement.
{"formula": "RbAgBi2Br8", "space_group": "P-1", "property": "relaxed structure and formation energy", "method": {"name": "r²SCAN+rVV10", "program": "dft", "known_error": "On layered crystals in our tests, it missed measured formation enthalpies by 0.08 eV per atom and volumes by 1.9% on average. Its competing phases and elements may have used any of our builds. Put on one zero, their energies agreed within 0.13 meV per atom in nine of ten, but about one magnetic run in fifty ended in another state."}, "notes": ["The values with spin–orbit coupling rest on a further run, with no atom moved. All the others leave it out. In our tests on four compounds of Pb, formation energies lay 0.12 eV per atom below measured enthalpies on average without the coupling, and 0.03 below with it.", "The hull is built from a list of measured and predicted phases of these elements, in the same method. Most of those were relaxed by a learned potential and then loosely by DFT, which in a few left the potential's cell as it was.", "In our tests the cohesive energies of 22 transition metals missed by 0.4 eV per atom on average, and a compound carries its elements' errors in proportion.", "Without spin–orbit coupling, which lowers free atoms of Tl, Pb, Bi and Po, the cohesive energy is too high.", "A label such as Br1 counts that element's sites, in the structure's order.", "The formation energy is relative to bcc Rb, fcc Ag, rhombohedral Bi and solid Br₂.", "Our list of phases has no other structure of this formula, so none was compared.", "r²SCAN+rVV10 puts Cu's and Ag's filled d levels too high, so such a compound's gap is typically 1 to 2 eV too narrow, and can close.", "With spin–orbit coupling a gap in r²SCAN+rVV10 is usually too narrow, so it needn't be nearer the real one than the gap without."], "caution": "Some of these results are doubtful; see the notes after them.", "values": {"formation_energy_eV_per_atom": -0.908, "energy_above_hull_meV_per_atom": 59, "cohesive_energy_eV_per_atom": 2.65, "band_gap_eV": 1.5, "gap_is_direct": false, "least_direct_gap_eV": 1.68, "density_g_per_cm3": 5.0, "volume_Å3_per_atom": 34.6, "magnetic_order": "none", "formation_energy_with_spin_orbit_eV_per_atom": -0.846, "band_gap_with_spin_orbit_eV": 1.04, "least_direct_gap_with_spin_orbit_eV": 1.14, "dimensions_of_bonding": 2, "is_polar": false, "nearest_neighbours_Å": {"Ag–Br": 2.65, "Bi–Br": 2.76, "Rb–Br": 3.24}, "neighbours": {"Rb": "6 Br (2 at 3.24, 2 at 3.25 and 2 at 3.43 Å) [RbBr₆ octahedron, angles 78 to 102°]", "Ag": "6 Br (2 at 2.65, 2 at 3.06 and 2 at 3.22 Å, the nearest two 180° apart) [AgBr₆ octahedron, uneven bonds, angles 76 to 104°]", "Bi": "6 Br at 2.76 to 2.99 Å [BiBr₆ octahedron, angles 82 to 98°]", "Br1": "1 Ag at 2.65 Å, 1 Bi at 2.91 Å and 1 Rb at 3.25 Å", "Br2": "2 Bi at 2.92 and 2.99 Å (98° apart) and 1 Rb at 3.43 Å", "Br3": "2 Bi at 2.87 and 2.94 Å and 1 Ag at 3.22 Å", "Br4": "1 Bi at 2.76 Å, 1 Ag at 3.06 Å and 1 Rb at 3.24 Å"}, "lowest_mixture_of_other_formulas": [{"formula": "BiBr3", "space_group": "C2/m", "share_of_atoms": 0.444, "formation_energy_eV_per_atom": -0.814, "structure_is_from": "the Materials Project"}, {"formula": "Rb3Bi2Br9", "space_group": "P2_1/c", "share_of_atoms": 0.389, "formation_energy_eV_per_atom": -1.372, "structure_is_from": "the Materials Project"}, {"formula": "AgBr", "space_group": "Fm-3m", "share_of_atoms": 0.167, "formation_energy_eV_per_atom": -0.436, "structure_is_from": "the Materials Project"}], "energy_above_that_mixture_meV_per_atom": 59}, "structure": {"cell": {"a": 6.669, "b": 7.878, "c": 8.625, "alpha": 88.26, "beta": 90.4, "gamma": 66.48}, "sites": [["Rb", "1a", 0, 0, 0], ["Ag", "1b", 0, 0, 0.5], ["Bi", "2i", 0.0049, 0.4952, 0.2585], ["Br", "2i", 0.2329, 0.7436, 0.711], ["Br", "2i", 0.2763, 0.285, 0.9983], ["Br", "2i", 0.2692, 0.2598, 0.5176], ["Br", "2i", 0.2561, 0.7006, 0.2753]], "relaxed_in": "r²SCAN+rVV10", "before_relaxation": {"source": "a calculated one from the Alexandria database", "space_group": "P-1", "cell": {"a": 7.571, "b": 8.54, "c": 8.702, "alpha": 84.06, "beta": 88.85, "gamma": 66.62}, "sites": [["Rb", "1a", 0, 0, 0], ["Ag", "1b", 0, 0, 0.5], ["Bi", "2i", 0.0188, 0.4869, 0.257], ["Br", "2i", 0.1868, 0.7581, 0.7032], ["Br", "2i", 0.235, 0.2906, 0.9942], ["Br", "2i", 0.237, 0.2841, 0.5412], ["Br", "2i", 0.2593, 0.6556, 0.2448]]}}, "notes_on_the_results": {"notes": ["DFT reaches this structure both by itself and after a learned potential has taken the relaxation's first steps. No distortion of lower symmetry was looked for, except any that an order of spins or orbitals brings, so the crystal may be unstable against one.", "The crystal's relaxation moved far from the starting structure.", "Through its 6 Br, Ag shares edges with 4 Bi. Through its 6 Br, Bi shares edges with 2 Ag and 2 Bi. That count leaves out Rb.", "The strongest bonds, judged by their lengths, form layers, and the shortest contact between those is Br–Br at 3.75 Å.", "No moments survive from a start with parallel spins.", "The band gap is indirect, from a point near k = (0.3, 0.31, 0) to the zone-boundary point k = (0, 0.5, 0). The least direct gap lies at Γ. Here k is in the reciprocal axes of the conventional cell."]}, "run_times": {"relaxation_and_ground_state": ["The learned potential PET-MAD, first guess at the structure, which DFT may not use (12 atoms): 10 s on 4 vCPUs (AMD EPYC).", "r²SCAN+rVV10 single point, 2 runs (12 atoms, spin-polarised): 10 s (24 k-points) and 16 s (3×3×3 k-mesh) on 16 vCPUs (Intel Xeon).", "r²SCAN+rVV10 single point (12 atoms, 18 k-points): 17 s on 4 vCPUs (Intel Xeon).", "r²SCAN+rVV10 relaxation, 5 runs (12 atoms): from 7 s (24 k-points, 2 steps) to 15 s (24 k-points, 10 steps) on 16 vCPUs (Intel Xeon), summing to 57 s.", "r²SCAN+rVV10 single point with band energies, 2 runs (12 atoms, 24 k-points): 6 s (bands at 111 k-points) and 11 s (bands at 53 k-points) on 16 vCPUs.", "r²SCAN+rVV10+SOC single point with band energies, 2 runs (12 atoms, 18 k-points): 14 s (bands at 12 k-points) and 14 s (with a search for the band edges over many further k-points) on 16 vCPUs (Intel Xeon).", "Together these used 36 vCPU-minutes."]}}